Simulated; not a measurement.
{"formula": "Th2Ta2O9", "space_group": "C222_1", "property": "relaxed structure and formation energy", "method": {"name": "r²SCAN", "program": "our DFT code", "known_error": "On oxides and halides in our tests, it missed measured formation enthalpies by 0.07 eV per atom and volumes by 1% on average. Its competing phases and elements may have used any of our builds. Put on one zero, their energies agreed within 0.13 meV per atom in nine of ten, but about one magnetic run in fifty ended in another state."}, "notes": ["The values with spin–orbit coupling rest on a further run, with no atom moved. All the others leave it out. In our tests on ThN and ThTe, the coupling raised the formation energy by 0.01 eV per atom in our DFT code, but by 0.06 and 0.03 in VASP.", "The hull is built from a list of measured and predicted phases of these elements, in the same method. Most of those were relaxed by a learned potential and then loosely by DFT, which in a few left the potential's cell as it was.", "In our tests the cohesive energies of 22 transition metals missed by 0.4 eV per atom on average, and a compound carries its elements' errors in proportion.", "In our tests the cohesive energies of Th to Cm missed by up to 1 eV per atom.", "A label such as Th1 counts that element's sites, in the structure's order.", "The formation energy is relative to fcc Th, bcc Ta and O₂ molecules.", "Our list of phases has no other structure of this formula, so none was compared.", "Thorium has no stable isotope, so this crystal is radioactive.", "In a wide-gap oxide of Ti, V, Nb, Ta, Mo or W, the gap in r²SCAN is typically 0 to 15% below the measured edge of absorption, by our tests.", "With spin–orbit coupling a gap in r²SCAN is usually too narrow, so it needn't be nearer the real one than the gap without."], "caution": "Some of these results are doubtful; see the notes after them.", "structure": {"cell": {"a": 11.643, "b": 15.533, "c": 7.42}, "sites": [["Th", "4b", 0, 0.2058, 0.25], ["Th", "4b", 0, 0.759, 0.25], ["Th", "8c", 0.2378, 0.372, 0.4858], ["Ta", "4a", 0.9919, 0, 0], ["Ta", "4b", 0, 0.5061, 0.25], ["Ta", "8c", 0.2274, 0.3734, -0.0022], ["O", "4a", 0.1749, 0, 0], ["O", "4a", 0.4312, 0, 0], ["O", "4a", 0.8182, 0, 0], ["O", "4b", 0, 0.0291, 0.25], ["O", "8c", 0.0232, 0.124, 0.9657], ["O", "8c", 0.0807, 0.2906, 0.4768], ["O", "8c", 0.1075, 0.3991, 0.7989], ["O", "8c", 0.1208, 0.425, 0.1773], ["O", "8c", 0.1544, 0.2624, 0.0002], ["O", "8c", 0.1827, 0.148, 0.2833], ["O", "8c", 0.1832, 0.1615, 0.7004]], "relaxed_in": "r²SCAN", "before_relaxation": {"source": "a measured one from the Crystallography Open Database", "space_group": "C222_1", "cell": {"a": 11.591, "b": 15.497, "c": 7.403}, "sites": [["Th", "4b", 0, 0.2149, 0.25], ["Th", "4b", 0, 0.7591, 0.25], ["Th", "8c", 0.2395, 0.372, 0.5023], ["Ta", "4a", 0.9972, 0, 0], ["Ta", "4b", 0, 0.5036, 0.25], ["Ta", "8c", 0.2284, 0.375, 0.0083], ["O", "4a", 0.1816, 0, 0], ["O", "4a", 0.435, 0, 0], ["O", "4a", 0.8115, 0, 0], ["O", "4b", 0, 0.0355, 0.25], ["O", "8c", 0.0336, 0.127, 0.9842], ["O", "8c", 0.0845, 0.2851, 0.503], ["O", "8c", 0.1057, 0.4025, 0.7968], ["O", "8c", 0.12, 0.4189, 0.1915], ["O", "8c", 0.1537, 0.2621, 0.0023], ["O", "8c", 0.1783, 0.1492, 0.2972], ["O", "8c", 0.1856, 0.1566, 0.7013]]}}, "values": {"formation_energy_eV_per_atom": -3.587, "energy_above_hull_meV_per_atom": 26, "cohesive_energy_eV_per_atom": 7.69, "band_gap_eV": 3.92, "gap_is_direct": true, "least_direct_gap_eV": 3.92, "density_g_per_cm3": 9.6, "volume_Å3_per_atom": 12.9, "magnetic_order": "none", "formation_energy_with_spin_orbit_eV_per_atom": -3.585, "band_gap_with_spin_orbit_eV": 3.78, "least_direct_gap_with_spin_orbit_eV": 3.78, "dimensions_of_bonding": 3, "is_polar": false, "nearest_neighbours_Å": {"Ta–O": 1.91, "Th–O": 2.22}, "neighbours": {"Th1": "9 O at 2.32 to 2.74 Å", "Th2": "10 O at 2.36 to 2.78 Å", "Th3": "9 O (5 at 2.22 to 2.44 and 4 at 2.79 to 2.81 Å)", "Ta1 and Ta2": "6 O at 1.91 to 2.13 Å [TaO₆ octahedron, uneven bonds, angles 79 to 101°]", "Ta3": "6 O at 1.91 to 2.23 Å [TaO₆ octahedron, uneven bonds, angles 79 to 108°]", "O1, O10 and O11": "1 Ta at 1.91 to 2.13 Å and 2 Th at 2.24 to 2.49 Å", "O2 and O7": "2 Ta at 1.97 to 2.07 Å (133 to 135° apart) and 2 Th at 2.78 to 2.81 Å", "O3": "3 Ta (1 at 2.02 and 2 at 2.23 Å)", "O4 and O8": "2 Ta at 1.91 to 1.99 Å (153° apart) and 1 Th at 2.74 to 2.79 Å", "O5": "1 Ta at 1.98 Å and 3 Th (1 at 2.44, 1 at 2.48 and 1 at 2.79 Å)", "O6": "3 Th (1 at 2.22, 1 at 2.33 and 1 at 2.36 Å)", "O9": "1 Ta at 1.92 Å and 3 Th (1 at 2.44, 1 at 2.61 and 1 at 2.73 Å)"}, "shortest_distances_of_other_pairs_Å": {"Th–Ta": 3.62, "Ta–Ta": 3.65, "Th–Th": 3.75}, "lowest_mixture_of_other_formulas": [{"formula": "ThTa2O7", "space_group": "C2/m", "share_of_atoms": 0.769, "formation_energy_eV_per_atom": -3.439, "structure_is_from": "the Materials Project"}, {"formula": "ThO2", "space_group": "Fm-3m", "share_of_atoms": 0.231, "formation_energy_eV_per_atom": -4.194, "structure_is_from": "the Materials Project"}], "energy_above_that_mixture_meV_per_atom": 26}, "measured": ["Measured at an unlisted temperature: a = 11.591 Å, b = 15.497 Å and c = 7.403 Å (Schmidt and Gruehn, Journal of the Less-Common Metals 156, 75, 1989; COD 1530729). The relaxed volume is 0.9% larger. In the measured cell, the relaxed fractional coordinates put every atom within 0.22 Å of its measured place.", "Measured: volume 12.79 Å³/atom (diffraction)."], "notes_on_the_results": {"notes": ["DFT reaches this structure both by itself and after a learned potential has taken the relaxation's first steps. No distortion of lower symmetry was looked for, except any that an order of spins or orbitals brings, so the crystal may be unstable against one.", "Through its 9 O, Th1 shares faces with 4 Th, edges with 2 Ta, and corners with 2 Th and 4 Ta. Through its 10 O, Th2 shares faces with 4 Th, edges with 2 Th and 3 Ta, and corners with 4 Ta. Through its 9 O, Th3 shares faces with 2 Th, edges with 2 Th and 5 Ta, and corners with 1 Th and 1 Ta. Through its 6 O, Ta1 shares edges with 4 Th, and corners with 2 Th and 4 Ta (Ta–O–Ta 118 to 153°). Through its 6 O, Ta2 shares edges with 5 Th, and corners with 6 Ta (Ta–O–Ta 133 to 153°). Through its 6 O, Ta3 shares edges with 3 Th, and corners with 4 Th and 4 Ta (Ta–O–Ta 118 to 153°).", "The relaxed crystal is itself among the listed phases, one from the Materials Project, and the Materials Project or the COD lists a sample in its space group.", "No moments survive from a start with parallel spins.", "The band gap is direct, at Γ.", "Its band edges weren't searched for again with spin–orbit coupling, so its gap with that may be too wide."]}, "run_times": {"relaxation_and_ground_state": ["The learned potential PET-MAD, first guess at the structure, which DFT may not use (52 atoms): 18 s on 4 vCPUs (AMD EPYC).", "Our DFT code, r²SCAN single point, 3 runs (52 atoms): from 26 s (75 k-points) to 34 s (3×3×3 k-mesh, spin-polarised) on 16 vCPUs (AMD EPYC), summing to 92 s.", "Our DFT code, r²SCAN single point (52 atoms, 12 k-points): 22 s on 4 vCPUs (AMD EPYC).", "Our DFT code, r²SCAN relaxation, 2 runs (52 atoms, 7 steps): 22 s (12 k-points) and 38 s (3×3×3 k-mesh) on 16 vCPUs.", "Our DFT code, r²SCAN single point with band energies, 2 runs (52 atoms, 3×3×3 k-mesh): 17 s (bands at 4 k-points) and 59 s (bands at 46 k-points) on 16 vCPUs (AMD EPYC).", "Our DFT code, r²SCAN+SOC single point with band energies (52 atoms, 12 k-points, bands at 11 k-points): 81 s on 16 vCPUs (AMD EPYC).", "Together these used 85 vCPU-minutes."]}}